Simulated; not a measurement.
{"fragment": "Cu(Me-amd)", "formula": "CuC4H9N2", "covered_by": "CH3*, 10 in the cell, or 6.8 a nm²", "abbreviations": {"Me-amd": "N,N'-dimethylacetamidinate, C4H9N2"}, "face": "θ-CuAl₂(001)", "about": "Part of a network of reactions for the thermal atomic layer deposition of CuAl2 on itself. The slab was cut from the crystal at rev-vdW-DF2's lattice (a = 6.044, c = 4.870 Å), and is 7.1 Å thick, with its lowest 55% of atoms held and Al outermost. In rev-vdW-DF2 it had the lowest surface energy of 29 endings of 9 low-index faces that aren't polar, each in its smallest cell, at chemical potentials midway between those of the film's equilibria with its two neighbouring solids. In rev-vdW-DF2's tests of this slab with Cl, CO and an adatom, a finer k-mesh than the energies' moved an energy of adsorption by up to 0.07 eV (5.8%), a wider cell (where the site was the same) by 0.02 eV (1.8%), and more held layers by 0.10 eV (8.0%), where the percentages are of those energies' mean size. The film is taken to be this form of the crystal, though it may grow in another, or be amorphous.", "method": "Plane-wave PAW DFT in our DFT code. rev-vdW-DF2 made the structures and vibrations, from starts that learned potentials proposed, and r²SCAN+rVV10, optB88-vdW and RPBE are single points on those structures. optB88-vdW is close kin to rev-vdW-DF2, so their agreement shows little. RPBE has no dispersion, so it binds large fragments too weakly, to the slab and to each other. A star marks what is adsorbed. Energies are electronic, with no zero-point energy unless they say so. PET-MAD ran with D3 dispersion. The slab is Al64Cu24, with its lowest 48 atoms held, in a cell of 1.46 nm² by 25 Å, with a dipole correction. Its k-mesh is 3×3 for structures and 3×3 for energies, which are extrapolated from a Gaussian smearing of 0.2 eV. Each energy had a search for lower electronic states. rev-vdW-DF2's also tested for a magnet, and the other methods have spin only where it found one. In a bond or a structure the slab's atoms are marked (s) and the layer's (l), and z is from the slab's highest atom under the layer alone. Atoms count as bonded within 1.22 times the sum of their covalent radii plus 0.1 Å, and hollows of different stacking aren't told apart. Wavenumbers are with the slab held still, so by the reduced mass the stretch of a bond to one of its atoms is too low, by up to about half where that atom is much the lighter. The layer is held still too, so the stretch of a heavy atom's bond to one of its light atoms can be several times too low. The layer's copies are spectators, and whatever the equation names is added to them. Every structure has that same count, which stay whole on the slab but are arranged anew, and its energy is taken against the layer alone, as its own search arranged it, which needn't be the lowest way. What is added can squeeze the spectators into the rest of a small cell, which can cost more than on a wide face at this coverage. Only a metal atom that is added, bare or in a complex, may bond to spectators, and not if one of its ligands is their like. Any other bond to one counts as another species, and so as another step. Whether such a layer would form, or last at a process's temperature, isn't tested here.", "the_layer_alone_in_rev-vdW-DF2": {"copies_by_their_bonds": {"C to 1 Al": 10}, "it_rebuilds_the_face": "It moves atoms of the slab by up to about 0.9 Å."}, "known_errors": ["Against 9 binding energies of H, O and small molecules on Ru, Rh and Ir, derived from measurements, the mean absolute error was 0.33 eV (29% of the mean size) in rev-vdW-DF2, 0.49 (43%) in r²SCAN+rVV10, 0.33 (29%) in optB88-vdW and 0.29 (25%) in RPBE. In rev-vdW-DF2, all of them were too strong. RPBE's error is mostly that of NH₃ and two alkanes, which it binds too weakly or not at all. In rev-vdW-DF2, 7 differences between them of over 0.2 eV (0.61 on average) were 25% off, and 100% had the right sign. So rev-vdW-DF2 missed our pass mark (0.2 eV and 25%, with differences under 50% off and 85% right in sign). Trends between faces are barely tested. No measured case had a halogen, a precursor or a large ligand, or was on Mo or a compound.", "In all 26 whole reactions that were checked against tabulated enthalpies (of metal halides, carbonyls and RuO₄), all four methods put the way from the gaseous precursor to the film too far uphill, by a mean 1.6 to 1.9 eV a molecule (47% to 57% of the mean size). Their spread doesn't show this error, and how it's shared among the steps is unknown.", "That check is of clean faces. Among spectators only two values were checked, water's binding among O on Ru and CO's barrier to burning among O on Rh (with 0.44 of a layer, against the measured 0.5), and the mean absolute error was 0.18 eV (20% of the mean size) in rev-vdW-DF2, 0.33 (37%) in r²SCAN+rVV10, 0.18 (21%) in optB88-vdW and 0.27 (30%) in RPBE. These are too few for a pass.", "A lower arrangement may exist. A fragment that is no step's reactant has seldom had such a start.", "Of 161 random states and tops on covered faces, a search twice as long from another seed found one lower by over 0.1 eV for 29 (18%), by 1.12 eV at most, and only a higher one for 25. It found one for 1 of the 2 that had none.", "In 14 random cases with no spin in the narrower cells, VASP's r²SCAN+rVV10 gave the saddles' heights over their two ends within 0.008 eV of this program's on average (1.0% of their mean size), and 0.04 eV at worst."], "search": "The learned potential PET-MAD relaxed 112 starts, and then 64 changes to the lowest. The starts brought the free molecule down onto the layer or into a hole in it, or took its poses from the clean face, so a lower form may lie behind a barrier. Some were set aside, as it broke up (7 starts); one of the slab's atoms left its site (3 starts). Another learned potential relaxed the lowest again. DFT relaxed 5 of the proposed structures.", "reaction": "Cu(Me-amd)(g) → Cu(Me-amd)*", "its_energy_eV": {"covered": {"rev-vdW-DF2": -3.5, "r²SCAN+rVV10": -4.3, "optB88-vdW": -3.53, "RPBE": -1.46, "range": "2.84 eV, 89% of their mean size (0.80 eV without RPBE)", "signs": "agree"}, "clean": {"rev-vdW-DF2": -4.42, "r²SCAN+rVV10": -4.83, "optB88-vdW": -4.48, "RPBE": -3.41}}, "rise_from_the_clean_face_eV": {"rev-vdW-DF2": 0.92, "r²SCAN+rVV10": 0.53, "optB88-vdW": 0.95, "RPBE": 1.95, "range": "1.42 eV, 131% of their mean size (0.42 eV without RPBE)", "signs": "agree"}, "entrance": "PET-MAD pressed the molecule through the layer onto the slab and lifted it off in several ways, and DFT relaxed only the highest point of the lowest one or two, with the height of its centre held and springs that keep its bonds from stretching far, which can raise it. A point whose layer then moved by over 0.8 Å is passed over, so the easiest way in may be lower. It lay 4.0 Å from the slab, and at -0.84 eV against the free molecule in rev-vdW-DF2. So no clear barrier over the gas was seen, but the potential may hide one further in. The layer moved by up to 0.7 Å in that relaxation, so a point further in may lie higher.", "in_rev-vdW-DF2": {"bonded": "Cu to 4 Al and 1 Cu; N to 1 Al", "bonded_on_the_clean_face": "Cu to 4 Al and 1 Cu; N to 1 Al", "bonds_to_the_slab_Å": {"Cu1–Cu(s)": [2.36], "Cu1–Al(s)": [2.43, 2.45, 2.57, 2.77], "N12–Al(s)": [1.94]}, "own_bonds_Å": {"Cu1–N6": 1.9, "C2–N6": 1.46, "N6–C7": 1.32, "C7–C8": 1.51, "C7–N12": 1.35, "N12–C13": 1.46}, "bader_charge_e": -1.16, "bader_charges_e": {"Cu1": -0.51, "C2": 0.34, "N6": -1.13, "C7": 1.03, "C8": 0.01, "N12": -1.37, "C13": 0.33}, "work_function_eV": {"the_layer_alone": 4.59, "with_it": 3.79}, "to_the_nearest_spectators_Å": ["H3–H(l) 2.09", "H14–H(l) 2.34", "H14–C(l) 2.45"], "structure_Å": "Cu1 0.00 0.00 0.77; C2 0.14 0.71 3.60; H3 0.70 1.49 3.08; H4 0.86 0.17 4.24; H5 -0.61 1.20 4.23; N6 -0.46 -0.17 2.60; C7 -1.24 -1.17 2.98; C8 -1.54 -1.42 4.44; H9 -0.89 -0.84 5.10; H10 -1.41 -2.49 4.68; H11 -2.59 -1.16 4.66; N12 -1.80 -1.98 2.06; C13 -2.66 -3.06 2.55; H14 -3.16 -3.50 1.68; H15 -3.45 -2.69 3.23; H16 -2.09 -3.85 3.06; Cu(s) -0.16 -0.58 -1.52; Al(s) -1.60 -1.91 0.14; Al(s) -0.76 1.74 -0.75; Al(s) 1.22 -2.38 0.08; Al(s) 1.96 0.53 -0.62; H(l) 2.19 2.53 2.03; H(l) -5.46 -3.31 2.01; C(l) -3.65 -5.88 1.33"}, "doubts": ["Some of these results are doubtful; see the notes after them."], "notes_on_the_results": {"doubts": ["Cu(Me-amd)*, with the layer, moves an atom of the slab by about 1.08 Å, so it doesn't simply lie on the face as that was cut.", "In rev-vdW-DF2 1 of 5 starts of Cu(Me-amd)* on the clean face didn't stay as they were. The lowest of those became Cu* + Me-amd*, 0.28 eV below the given state, which may be short-lived."]}, "run_times": ["a search for a fragment's layers with the learned potential PET-MAD (168 atoms): 4,429 s on 16 vCPUs (AMD EPYC).", "anneals by molecular dynamics, and relaxations with a learned potential, and not DFT (128 atoms): 102 s on one shared H100.", "relaxations with a learned potential, and not DFT, 2 runs (128 to 144 atoms): 1 to 2 s each on one shared H100.", "rev-vdW-DF2 relaxation of a slab in our DFT code, 5 runs (128 atoms): 74 to 363 s each on 16 vCPUs (AMD EPYC).", "rev-vdW-DF2 single point on a slab in our DFT code, with a search for lower electronic states, 8 runs (128 to 144 atoms): 90 to 926 s each on 16 vCPUs (AMD EPYC, Intel Xeon).", "a search for a fragment's poses with the learned potential PET-MAD (104 atoms): 930 s on 16 vCPUs (AMD EPYC).", "a search for a fragment's poses among spectators with the learned potential PET-MAD (144 atoms): 5,022 s on 16 vCPUs (Intel Xeon).", "rev-vdW-DF2 relaxation of a slab in our DFT code, 5 runs (144 atoms): 238 to 671 s each on 32 vCPUs (AMD EPYC, Intel Xeon).", "r²SCAN+rVV10 single point on a slab in our DFT code, with a search for lower electronic states, 4 runs (128 to 144 atoms): 226 to 595 s each on 16 vCPUs (AMD EPYC, Intel Xeon).", "optB88-vdW single point on a slab in our DFT code, with a search for lower electronic states, 4 runs (128 to 144 atoms): 42 to 103 s each on 16 vCPUs (AMD EPYC, Intel Xeon).", "RPBE single point on a slab in our DFT code, with a search for lower electronic states, 4 runs (128 to 144 atoms): 44 to 181 s each on 16 vCPUs (AMD EPYC, Intel Xeon).", "rev-vdW-DF2 force constants of an adsorbate by finite differences in our DFT code, 3 runs (144 atoms): 815 to 2,278 s each on 16 vCPUs (AMD EPYC, Intel Xeon).", "rev-vdW-DF2 relaxation with a molecule's height held in our DFT code, with the learned potential PET-MAD choosing the steps (144 atoms): 434 s on 32 vCPUs (AMD EPYC)."]}